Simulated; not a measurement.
{"formula": "PbBi2Se2S2", "space_group": "R-3m", "property": "one free layer's structure and bands, and the energy to peel it off the crystal", "method": {"name": "r²SCAN+rVV10, with HSE06 for the gap that is marked so", "program": "dft", "known_error": "In our tests its exfoliation energies lay within the wide scatter of measurements for three crystals and 35% under the one measurement for a fourth, the gaps of 11 monolayers were on average a fifth narrower than tunnelling spectra give on a substrate (which itself narrows them), and the ionisation energies of three dichalcogenides were within 0.15 eV of the usual values on a substrate, so that with the narrow gaps their affinities came out 0.4 to 0.6 eV too large, while wide-gap BN's ionisation energy was 1.5 eV too small. Those tests were all without HSE06."}, "notes": ["Here k is in the reciprocal vectors of the layer's cell.", "The layer's other figures leave out spin–orbit coupling.", "The shortest contact between the crystal's layers is Se–Se.", "The layer was relaxed with about 14 Å of vacuum between its images, keeping its symmetry, and wasn't tested for distortions or unstable vibrations. Its cell is converged to about 0.3% by its stress, with any steps made between relaxations in fixed cells.", "The space group and the ground state are the bulk crystal's, as are the sizes of the errors in the later notes, though their warnings about the method hold for the layer too.", "The remaining notes are on the crystal's structure and ground state.", "The ground state's two gaps alone don't show whether spin–orbit coupling has inverted the bands.", "Without spin–orbit coupling, the gap in r²SCAN+rVV10 of a compound of Pb, Bi or Po can be far wider than the real one, as it is in PbTe and Bi₂Te₃.", "With spin–orbit coupling a gap in r²SCAN+rVV10 is usually too narrow, unless the bands are inverted, so it needn't be nearer the real one than the gap without."], "caution": "Some of these results are doubtful; see the notes after them.", "structure": {"free_layer": {"layer_group_in_its_standard_setting": "p-3m1", "cell": {"a": 4.112, "b": 4.112, "gamma": 120.0}, "columns": ["element", "x", "y", "height_Å"], "atoms": [["Pb", 0.0, 0.0, 0.0], ["Bi", 0.6667, 0.3333, -3.584], ["Bi", 0.3333, 0.6667, 3.584], ["Se", 0.0, 0.0, -5.142], ["Se", 0.0, 0.0, 5.142], ["S", 0.3333, 0.6667, -1.757], ["S", 0.6667, 0.3333, 1.757]], "relaxed_in": "r²SCAN+rVV10"}, "bulk_crystal": {"cell": {"a": 4.122, "c": 39.239}, "sites": [["Pb", "3a", 0, 0, 0], ["Bi", "6c", 0, 0, 0.4243], ["Se", "6c", 0, 0, 0.1306], ["S", "6c", 0, 0, 0.2887]], "relaxed_in": "r²SCAN+rVV10", "starting_structure": "a guess, made by putting other elements into another crystal's structure, and relaxing or resizing it with learned potentials"}}, "values": {"exfoliation_energy_meV_per_Å2": 18.3, "exfoliation_energy_meV_per_atom": 39, "layer_band_gap_eV": 1.2, "layer_gap_is_direct": false, "layer_least_direct_gap_eV": 1.33, "layer_valence_top_at": "a point near k = (0.06, 0.03)", "layer_conduction_bottom_at": "Γ", "layer_band_gap_hse06_eV": 1.43, "layer_band_gap_with_spin_orbit_eV": 0.65, "layer_ionisation_energy_eV": 6.17, "layer_electron_affinity_eV": 4.97, "layer_magnetic_order": "none", "layer_thickness_between_outermost_nuclei_Å": 10.28, "layer_strain_when_freed_percent": -0.3, "layer_spacing_in_the_crystal_Å": 13.08, "shortest_contact_between_layers_Å": 3.7}, "ground_state": {"method": "r²SCAN+rVV10", "program": "dft", "energy_above_hull_meV_per_atom": 1, "magnetic_order": "none"}, "notes_on_the_results": {"notes": ["Where the edges lie is less sure than the gap, since other valleys may come close.", "In HSE06, by the DFT code, at the same positions and without spin–orbit coupling, the layer's gap is 1.43 eV, indirect by 0.11 eV. The crystal's gap in HSE06 is 0.87 eV.", "In the DFT code's r²SCAN+rVV10, the layer's gap is 0.65 eV with spin–orbit coupling and 1.20 eV without. The gaps alone don't show whether it has inverted the bands."]}, "run_times": {"this_property": ["r²SCAN+rVV10 single point, 7 runs (7 atoms): from 5 s (36 k-points, cell with vacuum) to 28 s (192 k-points) on 4 vCPUs (Intel Xeon), summing to 1.7 min.", "r²SCAN+rVV10 single point (7 atoms, 192 k-points): 5 s on 16 vCPUs (AMD EPYC).", "r²SCAN+rVV10 relaxation in a fixed cell, 3 runs (7 atoms, 64 k-points, cell with vacuum): from 19 s (5 steps) to 20 s (4 steps) on 4 vCPUs (Intel Xeon), summing to 58 s.", "r²SCAN+rVV10 single point with band energies, 6 runs (7 atoms, 36 k-points, cell with vacuum): from 9 s (bands at 33 k-points) to 16 s (bands at 49 k-points) on 4 vCPUs (Intel Xeon), summing to 77 s.", "HSE06 single point with band energies, 2 runs (7 atoms): 27 s (100 k-points, bands at 3 k-points) and 56 s (98 k-points, bands at 2 k-points, cell with vacuum) on 16 vCPUs.", "r²SCAN+rVV10+SOC single point with band energies, 2 runs (7 atoms, 25 k-points, cell with vacuum): 5 s (bands at 11 k-points) and 12 s (with a search for the band edges over many further k-points) on 16 vCPUs.", "Together these used 44 vCPU-minutes."]}}